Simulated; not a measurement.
{"formula": "CaPdIn2", "space_group": "Cmcm", "property": "surface energy and work function", "of": {"face": "(0 1 0)", "termination": "Ca, with 2 In at 0.83 Å beneath it as cut"}, "method": {"name": "r²SCAN on a slab", "program": "dft", "known_error": "In our r²SCAN tests, work functions were 0.2 eV too low on average and up to 0.7 (37 faces of 16 crystals), and five elements' mean surface energies within 21% of measurement; compounds' are untested."}, "notes": ["The surface stress is rough: in our test on one face of a metal, it went from 0.8 to 1.9 N/m with the mesh and the thickness.", "The cut breaks 22.9 Ca–In (3.49 Å), 5.7 Ca–Pd (2.94 Å) and 5.7 In–In (3.14 Å) bonds per nm², for the two new faces together.", "The slab is bare and stoichiometric. A learned potential (PET-OMat) chose its cut and starting positions, from which r²SCAN relaxed it. A reconstruction may have been missed, and no other thickness was tried."], "structure": {"cell": {"a": 4.471, "b": 10.432, "c": 7.799}, "sites": [["Ca", "4c", 0, 0.0659, 0.25], ["Pd", "4c", 0, 0.7836, 0.25], ["In", "8f", 0, 0.3548, 0.0532]], "relaxed_in": "r²SCAN", "starting_structure": "a calculated one from the Materials Project", "slab": {"atoms": 24, "thickness_A": 15.6, "surface_cell": {"a": 4.47, "b": 7.8, "gamma": 90.0}}}, "values": {"surface_energy_J_per_m2": 0.76, "work_function_eV": 3.04, "tensile_surface_stress_averaged_over_directions_N_per_m": 0.4, "outer_atoms_move_out_from_slab_middle_A": {"Ca": -0.19}}, "ground_state": {"method": "r²SCAN", "program": "dft", "energy_above_hull_meV_per_atom": 0, "magnetic_order": "none"}, "run_times": {"this_property": ["The learned potential PET-OMat, first guess at the structure, which DFT may not use (8 atoms): 10 s on 4 vCPUs (AMD EPYC).", "The learned potential PET-OMat, screening and relaxations of candidate slabs, 3 runs (at most 112 atoms): from 27 s (1 face) to 3.3 min (14 faces) on 16 vCPUs (AMD EPYC), summing to 4.2 min.", "r²SCAN relaxation in a fixed cell (24 atoms, 45 k-points, cell with vacuum, 4 steps): 3.5 min on 4 vCPUs (Intel Xeon Platinum 8259CL).", "r²SCAN relaxation in a fixed cell, 2 runs (cell with vacuum, 5 steps): 18 s (16 atoms, 81 k-points) and 39 s (40 atoms, 20 k-points) on 16 vCPUs (Intel Xeon).", "r²SCAN single point, 2 runs: 27 s (8 atoms, 1,183 k-points) and 3.8 min (24 atoms, 91 k-points, cell with vacuum) on 4 vCPUs (Intel Xeon 6975P-C).", "r²SCAN single point, 4 runs: from 19 s (8 atoms, 1,521 k-points) to 53 s (8 atoms, 1,218 k-points) on 16 vCPUs, summing to 2.1 min.", "Together these used 2.5 vCPU-hours.", "These runs were for 3 cuts of its faces together."]}}